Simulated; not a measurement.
{"step": "RhCl* + H* → Rh* + HCl*", "face": "Rh(211)", "about": "Part of a network of reactions for the thermal atomic layer deposition of Rh on itself. The slab was cut from the crystal at rev-vdW-DF2's lattice (a = 3.811 Å), and is 8.4 Å thick, with its lowest 50% of atoms held. It has (111) terraces three atoms wide, between (100) steps. In rev-vdW-DF2's tests of this slab with Cl, CO and an adatom, a finer k-mesh than the energies' moved an energy of adsorption by up to 0.02 eV (1.3%), a wider cell (where the site was the same) by 0.006 eV (0.4%), and more held layers by 0.03 eV (1.7%), where the percentages are of those energies' mean size. The clean slab has no moment in rev-vdW-DF2, but r²SCAN+rVV10 has a magnetic state that is 2 meV an atom lower, which isn't used.", "method": "Plane-wave PAW DFT in our DFT code. rev-vdW-DF2 made the structures and vibrations, from starts that learned potentials proposed, and r²SCAN+rVV10, optB88-vdW and RPBE are single points on those structures. optB88-vdW is close kin to rev-vdW-DF2, so their agreement shows little, and RPBE has no dispersion, so it binds large fragments too weakly. A star marks what is adsorbed. Each fragment is alone in its cell on a clean face, where a film that grows is crowded and rough. Energies are electronic, with no zero-point energy unless they say so. The slab is Rh72, with its lowest 36 atoms held, in a cell of 1.07 nm² by 25 Å, with a dipole correction. Its k-mesh is 2×2 shifted for structures and 3×3 for energies, which are extrapolated from a Gaussian smearing of 0.2 eV. Each energy had a search for lower electronic states. rev-vdW-DF2's also tested for a magnet, and the other methods have spin only where it found one. Wavenumbers are with the slab held still, so by the reduced mass the stretch of a bond to one of its atoms is too low, by up to about half where that atom is much the lighter. Reactants and products are each at their lowest found, and apart, from runs that aren't among those timed here. Atoms count as bonded within 1.22 times the sum of their covalent radii plus 0.1 Å, and hollows of different stacking aren't told apart.", "search": "The learned potential PET-MAD began 36 scans and 80 guesses with the bonds half made, and refined the lowest. Another learned potential climbed from 32 copies of the lowest tops. DFT tried 2 of the lowest paths, and a lower one may exist. Moves between sites and conformers are taken to be faster than the step. One calculator jumped between all these structures, which is the likely cause of any warning on its trajectory's energy.", "known_errors": ["Against 15 barriers of small molecules on Ru, Rh, Ir and NiAl, derived from measurements (three are those of functionals that match molecular beams, one of them RPBE), the mean absolute error was 0.41 eV (46% of the mean size) in rev-vdW-DF2, 0.50 (55%) in r²SCAN+rVV10, 0.35 (39%) in optB88-vdW and 0.16 (18%) in RPBE. On average rev-vdW-DF2 put the 7 from the gas 0.56 eV (77%) too low, the 5 splittings on the surface 0.29 eV (31%) too low and the 3 recombinations 0.28 eV (22%) too high. In rev-vdW-DF2, 29 differences between them of over 0.2 eV (0.87 on average) were 58% off, and 86% had the right sign. So rev-vdW-DF2 missed our pass mark (0.2 eV and 25%, with differences under 50% off and 85% right in sign). RPBE met it. Trends between faces are barely tested. No measured case had a halogen, a precursor or a large ligand, or was on Mo or a silicide.", "In all 26 whole reactions that were checked against tabulated enthalpies (of metal halides, carbonyls and RuO₄), all four methods put the way from the gaseous precursor to the film too far uphill, by a mean 1.6 to 1.9 eV a molecule (47% to 57% of the mean size). Their spread doesn't show this error, and how it's shared among the steps is unknown.", "A random 162 steps were searched again on PET-MAD alone, about three times as hard and from another seed. In rev-vdW-DF2 its top was over 0.1 eV lower (about 14% of a typical barrier) in 24, and that much higher in 11. Only 10 of the lower ones were converged saddles that lead to the products, and those were at most 0.5 eV lower.", "As a test of the program alone, VASP made r²SCAN+rVV10 single points on the same structures for 1099 steps of smaller fragments without spin. Its barriers differed from our DFT code's by a mean 0.004 eV (0.6% of their mean size), and by at most 0.03."], "outcome": "On the lowest proposed path DFT couldn't converge this step's saddle, so the barrier is only an estimate, which may be too high or too low. The top is no stationary point: DFT relaxed it with its reacting coordinates held where PET-MAD's path was highest, and with springs on any other bond within the adsorbate that was about to part. An earlier saddle, 0.02 eV lower in rev-vdW-DF2, changes how the reactants are bound, and this top is from a further search that began beyond it. ", "in_rev-vdW-DF2": {"apart": {"RhCl*": "Rh to 5 Rh; Cl to 2 Rh", "H*": "H to 2 Rh", "Rh*": "Rh to 5 Rh"}, "at_the_top": {"bonds_to_the_slab_Å": {"Rh1–Rh(s)": [2.53, 2.54, 2.59, 2.6, 2.68]}, "own_bonds_Å": {"Cl2–H3": 1.4}, "bader_charge_e": -0.12, "bader_charges_e": {"Rh1": -0.01, "Cl2": -0.35, "H3": 0.23}, "work_function_eV": {"clean": 5.15, "with_it": 5.24}, "d_band_centre_of_the_bonded_atoms_when_clean_eV": -1.76, "largest_move_of_a_slab_atom_Å": 0.06, "wavenumbers_cm-1": "31i 7 36 117 122 175 290 362 1606", "structure_Å": "Rh1 0.00 0.00 0.73; Cl2 -3.30 -3.00 2.34; H3 -3.80 -2.42 1.17; Rh(s) -1.00 0.97 -1.39; Rh(s) 1.14 -0.78 -1.39; Rh(s) 1.45 1.78 -0.66; Rh(s) -0.28 -2.49 0.02; Rh(s) -2.38 -0.76 0.03"}}, "notes": ["HCl* has no energy, as it relaxed to Cl* + H*."], "doubts": ["Some of these results are doubtful; see the notes after them."], "notes_on_the_results": {"doubts": ["No minimum was found for HCl on this face, so the barrier leaves out the products. With HCl as a gas they lie 2.13 eV above the reactants in rev-vdW-DF2, and 0.25 eV above this top, so freeing it takes at least that much more."]}, "run_times": ["a search for a fragment's poses with the learned potential PET-MAD (74 atoms): 169 s on 16 vCPUs (AMD EPYC).", "a search for a step's saddles with the learned potential PET-MAD, 2 runs (75 atoms): 2,339 to 4,168 s each on 16 vCPUs (AMD EPYC, Intel Xeon).", "rev-vdW-DF2 search for a saddle and its ends in our DFT code, with the learned potential PET-MAD choosing the steps, 3 runs (75 atoms): 1,310 to 1,877 s each on 16 vCPUs (AMD EPYC, Intel Xeon).", "rev-vdW-DF2 relaxation of a slab in our DFT code (72 atoms): 34 s on 16 vCPUs (AMD EPYC).", "rev-vdW-DF2 single point on a slab in our DFT code, with a search for lower electronic states, 3 runs (72 to 75 atoms): 25 to 1,025 s each on 16 vCPUs (AMD EPYC, Intel Xeon).", "r²SCAN+rVV10 single point on a slab in our DFT code, with a search for lower electronic states, 2 runs (72 to 75 atoms): 122 to 153 s each on 16 vCPUs (AMD EPYC).", "optB88-vdW single point on a slab in our DFT code, with a search for lower electronic states, 2 runs (72 to 75 atoms): 38 to 47 s each on 16 vCPUs (AMD EPYC).", "RPBE single point on a slab in our DFT code, with a search for lower electronic states, 2 runs (72 to 75 atoms): 29 to 32 s each on 16 vCPUs (AMD EPYC).", "searches for saddles and their ends with a learned potential, and not DFT (75 atoms): 45 s on one shared H100.", "rev-vdW-DF2 force constants of an adsorbate by finite differences in our DFT code (75 atoms): 349 s on 16 vCPUs (AMD EPYC)."]}